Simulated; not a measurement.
{"material": "Ni₂In on GaSb(001)", "family": "metallic compounds on III–V and II–VI semiconductors", "design": {"semiconductor": "GaSb", "face": "(001)", "contact": "Ni2In"}, "name": "Ni₂In on GaSb(001)", "semiconductor": "GaSb", "semiconductor_face": "(001)", "contact": "Ni2In", "contact_structure": "relaxed from COD 7063465", "contact_space_group": "P6_3/mmc", "spin": "none, so any magnetic order is left out", "terminating_element": null, "segregated_element": null, "method": "Periodic cells of alternating semiconductor and contact, each with two interfaces and its own orientation of the contact, which takes the strain. The learned potential PET-MAD chose each cell's endings and arrangement. Our DFT code then relaxed all but the semiconductor's middle in r²SCAN (PAW, 480 eV). A barrier joins r²SCAN's Fermi level to the bulk's HSE06 band edges through the electrostatic potential in that middle, with spin–orbit coupling in the valence edge. It and the interface energy are means of the cell's two interfaces. The interface energy is against the bulk semiconductor and the strained contact, whose strain energy is the learned potential's, at the chemical potentials given, which are in the middle of any range that is left free, and against the pure element for any added atoms. That with no reservoir has each cell at the potentials that favour it least, of those that the two crystals allow. A relaxation has settled once its forces are under 0.12 eV/Å and the next step promises under 0.03 eV, or once they are under 0.35 eV/Å and two steps have gained under 0.03 eV.", "check_against_measurements": {"summary": "This method failed its comparison with measurements on such contacts. Against 47 published barriers of cleanly laid contacts on III–V crystals, nearly all pure metals and two on an antimony-covered face, it was 0.30 eV off (root mean square), and 0.19 eV too low on average. The difference between two contacts on one crystal was 0.22 eV off, which is worse than the 0.17 eV of predicting none, though the difference between two semiconductors under one metal did beat that. These compounds, the ordered alloys and interface energies are unchecked. So these values are this method's, and aren't known to be a real contact's.", "properties": {}}, "notes": ["every interface is clean and at 0 K; the search lets the outer 3 to 4 Å of each crystal mix, which for a reactive metal can take up most or all of the contact, as that may be only 11 Å thick", "the search is short and can miss the lowest arrangement, and the barriers have no image lowering or band bending", "the k-mesh is shifted to leave out the zone's centre, so states at a band's very edge aren't sampled; a negative barrier means that the Fermi level lies in the band, and its size is rough", "VASP supplied the band edges' small steps from the k-mesh to the true extrema, and the spin–orbit shift"], "caution": "Some of these results are doubtful; see the notes after them.", "electron_barrier_eV": 0.34, "hole_barrier_eV": 0.2, "hse06_band_gap_eV": 0.54, "interface_energy_J_per_m2": 0.36, "interface_energy_with_no_reservoir_J_per_m2": 0.41, "values_are": "means over the cells", "cells_without_a_result": 0, "barrier_standard_error_eV": 0.1, "barrier_standard_error_is": "from the 0.14 eV by which such a contact's cells usually scatter", "chemical_potentials_against_the_elements_eV": {"Ga": -0.23, "Sb": -0.23, "Ni": -0.01, "In": -0.02}, "cells": [{"contact_face": "(10-11)", "contact_strains_percent": [-3.7, -4.1], "area_angstrom2": 75.2, "formula": "Ga29In29Ni49Sb28", "electron_barrier_eV": 0.38, "hole_barrier_eV": 0.16, "interface_energy_J_per_m2": 0.35, "k_mesh": [4, 4, 1], "largest_force_eV_per_angstrom": 0.049, "relaxation_settled": true, "thickest_mixed_layer_angstrom": 1.4, "contact_atoms": 78, "contact_atoms_over_3.6_angstrom_from_the_semiconductors": 49, "structure_from_the_learned_potential": {"lattice_angstrom": [[8.672, 0.0, 0.0], [0.0, 8.672, 0.0], [1.938, -2.591, 36.746]], "species": ["Ni", "Ni", "Ni", "In", "In", "In", "In", "In", "In", "Ni", "Ni", "Ni", "Ni", "Ni", "Ni", "Ni", "Ni", "Ni", "In", "Ni", "Ga", "In", "Ni", "In", "In", "In", "In", "Ga", "Sb", "Sb", "Sb", "Sb", "Ga", "Ga", "Ga", "Ga", "Sb", "Sb", "Sb", "Sb", "Ga", "Ga", "Ga", "Ga", "Sb", "Sb", "Sb", "Sb", "Ga", "Ga", "Ga", "Ga", "Sb", "Sb", "Sb", "Sb", "Ga", "Ga", "Ga", "Ga", "Sb", "Sb", "Sb", "Sb", "Ga", "Ga", "Ga", "Ga", "Sb", "Sb", "Sb", "Sb", "Ga", "Ga", "Ga", "Ga", "Sb", "Sb", "Sb", "Sb", "Ga", "Ni", "In", "In", "Ga", "Ni", "In", "In", "Ga", "Ni", "In", "Ni", "Ni", "Ni", "Ni", "Ni", "Ni", "Ni", "Ni", "In", "In", "In", "In", "In", "In", "Ni", "Ni", "Ni", "Ni", "Ni", "Ni", "Ni", "Ni", "Ni", "Ni", "Ni", "Ni", "In", "In", "In", "Ni", "Ni", "Ni", "In", "In", "In", "Ni", "Ni", "Ni", "Ni", "Ni", "Ni", "Ni", "Ni", "Ni"], "cartesian_positions_angstrom": [[5.21, 2.556, -16.024], [8.006, 8.407, -15.988], [2.262, 5.512, -15.921], [5.124, 8.343, -16.082], [7.966, 2.469, -15.918], [4.887, 5.294, -15.888], [8.236, 5.722, -15.909], [2.021, 8.145, -15.818], [2.574, 2.853, -15.812], [6.725, 4.201, -14.484], [1.06, 1.356, -14.421], [3.652, 0.946, -14.402], [0.782, 4.005, -14.336], [6.427, 0.965, -14.367], [6.501, 6.941, -14.301], [3.6, 6.946, -14.109], [1.183, 6.431, -13.865], [3.061, 4.583, -13.67], [4.97, 2.785, -13.274], [7.928, 2.477, -13.151], [5.156, 5.493, -12.994], [8.319, 8.4, -13.124], [2.262, 8.587, -12.669], [5.026, 8.394, -12.519], [8.019, 5.226, -12.508], [1.854, 2.524, -12.303], [2.4, 6.241, -11.646], [6.973, 2.134, -11.101], [2.193, 0.142, -10.142], [6.54, 4.522, -10.015], [6.474, 8.466, -9.974], [2.174, 4.112, -9.88], [0.076, 8.63, -8.517], [4.305, 0.051, -8.484], [4.37, 4.366, -8.42], [-0.017, 4.337, -8.401], [4.316, 6.552, -6.91], [4.353, 2.183, -6.899], [0.018, 6.511, -6.898], [-0.014, 2.13, -6.923], [6.504, 2.168, -5.366], [6.504, 6.504, -5.366], [2.168, 2.168, -5.366], [2.168, 6.504, -5.366], [6.504, 4.336, -3.833], [6.504, 8.672, -3.833], [2.168, 4.336, -3.833], [2.168, 8.672, -3.833], [0.0, 0.0, -2.3], [0.0, 4.336, -2.3], [4.336, 0.0, -2.3], [4.336, 4.336, -2.3], [0.0, 2.168, -0.766], [0.0, 6.504, -0.766], [4.336, 2.168, -0.766], [4.336, 6.504, -0.766], [2.168, 6.504, 0.766], [2.168, 2.168, 0.766], [6.504, 6.504, 0.766], [6.504, 2.168, 0.766], [2.168, 8.672, 2.3], [2.168, 4.336, 2.3], [6.504, 8.672, 2.3], [6.504, 4.336, 2.3], [4.336, 4.336, 3.833], [4.336, 0.0, 3.833], [0.0, 4.336, 3.833], [0.0, 0.0, 3.833], [4.336, 6.504, 5.366], [4.336, 2.168, 5.366], [0.0, 6.504, 5.366], [0.0, 2.168, 5.366], [6.517, 2.047, 6.918], [6.509, 6.602, 6.922], [2.154, 2.064, 6.885], [2.159, 6.57, 6.91], [1.902, 4.31, 8.292], [6.654, 4.323, 8.334], [2.332, 0.018, 8.566], [6.718, 8.662, 8.619], [4.24, 3.847, 9.495], [8.651, 4.177, 9.93], [4.354, 0.278, 10.79], [6.896, 2.594, 10.917], [0.978, 0.181, 10.913], [7.054, 8.671, 11.06], [1.368, 5.951, 10.94], [7.038, 5.983, 11.035], [1.634, 3.008, 11.334], [4.117, 2.886, 11.545], [4.051, 5.504, 11.889], [2.614, 7.569, 12.4], [8.476, 4.175, 12.538], [8.623, 1.513, 12.524], [2.611, 1.325, 12.664], [8.651, 7.446, 12.581], [5.648, 7.386, 12.693], [5.946, 4.109, 12.755], [5.643, 1.447, 12.828], [1.513, 5.912, 14.155], [7.102, 5.764, 14.258], [4.19, 3.064, 14.263], [4.083, 8.55, 14.369], [1.179, 2.833, 14.361], [7.282, 0.145, 14.277], [1.307, -0.004, 14.341], [7.177, 2.866, 14.41], [4.24, 5.831, 14.494], [5.773, 7.251, 15.857], [8.575, 4.458, 15.871], [2.681, 1.414, 15.843], [8.593, 7.228, 15.979], [2.687, 4.397, 15.959], [5.676, 1.444, 15.898], [8.627, 1.379, 16.053], [2.656, 7.251, 16.019], [5.726, 4.381, 15.914], [1.457, 0.121, 17.656], [4.329, 5.919, 17.471], [7.223, 3.0, 17.469], [4.209, -0.003, 17.508], [7.096, 5.784, 17.586], [1.31, 2.896, 17.567], [7.011, 8.573, 17.634], [1.218, 5.699, 17.684], [4.081, 2.774, 17.455], [8.51, 7.202, 19.169], [2.829, 4.291, 19.037], [5.581, 1.475, 19.018], [2.888, 7.279, 19.254], [5.562, 4.27, 19.107], [8.558, 1.52, 19.248], [2.857, 1.487, 19.301], [5.554, 7.272, 19.274], [8.529, 4.256, 19.26]]}, "structure_relaxed_in_r2scan": {"lattice_angstrom": [[8.672, 0.0, 0.0], [0.0, 8.672, 0.0], [1.938, -2.609, 36.786]], "species": ["Ni", "Ni", "Ni", "In", "In", "In", "In", "In", "In", "Ni", "Ni", "Ni", "Ni", "Ni", "Ni", "Ni", "Ni", "Ni", "In", "Ni", "Ga", "In", "Ni", "In", "In", "In", "In", "Ga", "Sb", "Sb", "Sb", "Sb", "Ga", "Ga", "Ga", "Ga", "Sb", "Sb", "Sb", "Sb", "Ga", "Ga", "Ga", "Ga", "Sb", "Sb", "Sb", "Sb", "Ga", "Ga", "Ga", "Ga", "Sb", "Sb", "Sb", "Sb", "Ga", "Ga", "Ga", "Ga", "Sb", "Sb", "Sb", "Sb", "Ga", "Ga", "Ga", "Ga", "Sb", "Sb", "Sb", "Sb", "Ga", "Ga", "Ga", "Ga", "Sb", "Sb", "Sb", "Sb", "Ga", "Ni", "In", "In", "Ga", "Ni", "In", "In", "Ga", "Ni", "In", "Ni", "Ni", "Ni", "Ni", "Ni", "Ni", "Ni", "Ni", "In", "In", "In", "In", "In", "In", "Ni", "Ni", "Ni", "Ni", "Ni", "Ni", "Ni", "Ni", "Ni", "Ni", "Ni", "Ni", "In", "In", "In", "Ni", "Ni", "Ni", "In", "In", "In", "Ni", "Ni", "Ni", "Ni", "Ni", "Ni", "Ni", "Ni", "Ni"], "cartesian_positions_angstrom": [[5.192, 2.56, -16.057], [8.008, 8.399, -16.008], [2.266, 5.516, -15.937], [5.121, 8.374, -16.127], [7.972, 2.463, -15.908], [4.873, 5.312, -15.896], [8.268, 5.734, -15.923], [2.019, 8.15, -15.806], [2.573, 2.873, -15.819], [6.731, 4.232, -14.532], [1.076, 1.374, -14.407], [3.659, 0.963, -14.43], [0.794, 4.008, -14.358], [6.425, 0.944, -14.383], [6.49, 6.951, -14.366], [3.601, 6.934, -14.132], [1.202, 6.427, -13.868], [3.072, 4.567, -13.683], [5.001, 2.79, -13.295], [7.916, 2.506, -13.155], [5.165, 5.497, -12.986], [8.32, 8.401, -13.123], [2.276, 8.59, -12.673], [5.019, 8.39, -12.546], [8.024, 5.213, -12.521], [1.846, 2.539, -12.275], [2.412, 6.236, -11.642], [6.981, 2.14, -11.102], [2.201, 0.155, -10.15], [6.526, 4.549, -10.01], [6.461, 8.45, -9.991], [2.158, 4.104, -9.876], [0.084, 8.631, -8.522], [4.3, 0.034, -8.47], [4.361, 4.343, -8.411], [-0.036, 4.334, -8.387], [4.312, 6.536, -6.909], [4.354, 2.168, -6.894], [0.016, 6.515, -6.895], [-0.015, 2.123, -6.919], [6.504, 2.168, -5.366], [6.504, 6.504, -5.366], [2.168, 2.168, -5.366], [2.168, 6.504, -5.366], [6.504, 4.336, -3.833], [6.504, 8.672, -3.833], [2.168, 4.336, -3.833], [2.168, 8.672, -3.833], [0.0, 0.0, -2.3], [0.0, 4.336, -2.3], [4.336, 0.0, -2.3], [4.336, 4.336, -2.3], [0.0, 2.168, -0.766], [0.0, 6.504, -0.766], [4.336, 2.168, -0.766], [4.336, 6.504, -0.766], [2.168, 6.504, 0.766], [2.168, 2.168, 0.766], [6.504, 6.504, 0.766], [6.504, 2.168, 0.766], [2.168, 8.672, 2.3], [2.168, 4.336, 2.3], [6.504, 8.672, 2.3], [6.504, 4.336, 2.3], [4.336, 4.336, 3.833], [4.336, 0.0, 3.833], [0.0, 4.336, 3.833], [0.0, 0.0, 3.833], [4.336, 6.504, 5.366], [4.336, 2.168, 5.366], [0.0, 6.504, 5.366], [0.0, 2.168, 5.366], [6.518, 2.048, 6.915], [6.51, 6.618, 6.923], [2.156, 2.056, 6.877], [2.165, 6.578, 6.915], [1.888, 4.306, 8.282], [6.648, 4.333, 8.355], [2.377, 0.025, 8.583], [6.724, 8.676, 8.634], [4.223, 3.875, 9.495], [8.645, 4.161, 9.926], [4.366, 0.285, 10.758], [6.883, 2.609, 11.007], [0.943, 0.172, 10.829], [7.062, 8.679, 11.078], [1.372, 5.94, 10.939], [7.043, 5.997, 11.057], [1.653, 2.998, 11.338], [4.119, 2.91, 11.549], [4.057, 5.522, 11.875], [2.627, 7.577, 12.402], [8.496, 4.205, 12.562], [8.683, 1.5, 12.498], [2.641, 1.315, 12.683], [8.697, 7.464, 12.572], [5.616, 7.41, 12.693], [5.914, 4.13, 12.83], [5.571, 1.412, 12.86], [1.52, 5.909, 14.14], [7.113, 5.809, 14.245], [4.161, 3.048, 14.281], [4.059, 8.526, 14.404], [1.174, 2.819, 14.354], [7.297, 0.161, 14.235], [1.314, -0.012, 14.354], [7.179, 2.85, 14.399], [4.244, 5.818, 14.493], [5.802, 7.287, 15.853], [8.561, 4.455, 15.826], [2.671, 1.427, 15.864], [8.589, 7.241, 15.974], [2.672, 4.392, 15.961], [5.7, 1.424, 15.909], [8.614, 1.356, 16.067], [2.631, 7.208, 16.043], [5.75, 4.357, 15.876], [1.46, 0.111, 17.682], [4.353, 5.91, 17.443], [7.235, 3.005, 17.486], [4.208, -0.01, 17.509], [7.097, 5.779, 17.597], [1.313, 2.884, 17.59], [7.016, 8.545, 17.686], [1.18, 5.666, 17.679], [4.081, 2.778, 17.463], [8.566, 7.212, 19.193], [2.843, 4.327, 19.052], [5.582, 1.474, 19.024], [2.864, 7.224, 19.26], [5.558, 4.266, 19.121], [8.564, 1.514, 19.298], [2.856, 1.475, 19.322], [5.492, 7.255, 19.31], [8.525, 4.219, 19.312]]}}, {"contact_face": "(10-11)", "contact_strains_percent": [2.2, 1.7], "area_angstrom2": 112.8, "formula": "Ga52In38Ni67Sb48", "electron_barrier_eV": 0.31, "hole_barrier_eV": 0.23, "interface_energy_J_per_m2": 0.36, "rough_electron_barriers_at_the_semiconductors_upper_and_lower_faces_from_the_field_in_its_middle_eV": [0.25, 0.36], "k_mesh": [4, 2, 1], "largest_force_eV_per_angstrom": 0.046, "relaxation_settled": true, "thickest_mixed_layer_angstrom": 1.9, "contact_atoms": 105, "contact_atoms_over_3.6_angstrom_from_the_semiconductors": 58, "structure_from_the_learned_potential": {"lattice_angstrom": [[8.672, 0.0, 0.0], [0.0, 13.008, 0.0], [1.974, 2.125, 38.753]], "species": ["In", "In", "In", "Ni", "Ni", "Ni", "Ni", "In", "In", "In", "In", "In", "Ni", "Ni", "Ni", "Ni", "Ni", "Ni", "Ni", "Ni", "Ni", "Ga", "Ni", "Ga", "In", "Ni", "In", "In", "Ni", "Ni", "In", "In", "In", "Ni", "Ga", "In", "Ni", "Ga", "Ga", "Sb", "Sb", "Sb", "Sb", "Sb", "Sb", "Ga", "Ga", "Ga", "Ga", "Ga", "Ga", "Sb", "Sb", "Sb", "Sb", "Sb", "Sb", "Ga", "Ga", "Ga", "Ga", "Ga", "Ga", "Sb", "Sb", "Sb", "Sb", "Sb", "Sb", "Ga", "Ga", "Ga", "Ga", "Ga", "Ga", "Sb", "Sb", "Sb", "Sb", "Sb", "Sb", "Ga", "Ga", "Ga", "Ga", "Ga", "Ga", "Sb", "Sb", "Sb", "Sb", "Sb", "Sb", "Ga", "Ga", "Ga", "Ga", "Ga", "Ga", "Sb", "Sb", "Sb", "Sb", "Sb", "Sb", "Ga", "Ga", "Ga", "Ga", "Ga", "Ga", "Sb", "Sb", "Sb", "Sb", "Sb", "Sb", "Ga", "Ga", "Ga", "Ga", "Ga", "Ga", "Sb", "Sb", "Sb", "Sb", "Sb", "Sb", "Ga", "Ga", "Ga", "Ga", "Ni", "In", "In", "Ni", "In", "Ni", "In", "Ni", "Ni", "Ni", "In", "In", "Ga", "In", "Ni", "Ni", "Ni", "Ni", "Ni", "Ni", "Ni", "Ni", "Ni", "Ni", "In", "In", "In", "In", "In", "Ni", "Ni", "Ni", "Ni", "In", "In", "In", "Ni", "Ni", "Ni", "Ni", "Ni", "Ni", "Ni", "Ni", "Ni", "Ni", "Ni", "Ni", "In", "In", "In", "In", "Ni", "Ni", "Ni", "Ni", "In", "In", "In", "In", "Ni", "Ni", "Ni", "Ni", "Ni", "Ni", "Ni", "Ni", "Ni", "Ni", "Ni", "Ni"], "cartesian_positions_angstrom": [[6.541, 4.608, -15.954], [2.335, 4.813, -16.048], [4.24, 10.938, -15.945], [2.313, 0.206, -15.876], [6.455, 0.194, -15.694], [8.813, 6.771, -15.681], [4.597, 6.455, -15.706], [8.55, 11.66, -15.294], [4.155, 2.116, -15.647], [0.102, 2.142, -15.703], [6.809, 8.787, -15.358], [1.605, 8.996, -15.042], [4.132, 8.59, -14.685], [8.757, 4.648, -14.555], [6.446, 2.42, -14.48], [4.508, 4.385, -14.226], [6.682, 6.419, -14.2], [2.256, 11.374, -14.148], [6.336, 11.131, -14.091], [4.394, -0.104, -14.233], [2.121, 6.472, -14.029], [1.718, 0.668, -13.663], [8.491, 9.857, -13.383], [8.584, 7.349, -13.172], [7.002, 0.423, -13.026], [0.101, 2.34, -13.166], [2.143, 3.99, -13.155], [4.458, 6.771, -12.918], [6.342, 8.738, -12.731], [2.288, 8.608, -12.569], [4.26, 10.426, -12.763], [6.95, 4.178, -12.708], [4.452, 2.129, -12.624], [3.233, 12.845, -12.117], [7.072, 10.77, -11.68], [1.336, 10.951, -11.691], [6.732, 6.553, -11.666], [1.814, 6.49, -11.554], [1.278, 2.033, -11.227], [6.522, 8.438, -10.121], [6.519, 12.909, -10.103], [2.194, 8.678, -9.981], [2.089, 4.354, -9.941], [6.505, 4.766, -9.947], [2.177, 12.991, -9.817], [4.397, 8.643, -8.499], [8.654, 8.654, -8.496], [4.327, 4.393, -8.48], [8.559, 12.98, -8.424], [4.451, 12.968, -8.416], [8.602, 4.385, -8.394], [4.357, 2.189, -6.946], [4.327, 6.521, -6.889], [4.35, 10.792, -6.912], [-0.017, 2.173, -6.915], [0.006, 6.54, -6.874], [-0.012, 10.806, -6.909], [6.504, 10.84, -5.366], [6.504, 2.168, -5.366], [6.504, 6.504, -5.366], [2.168, 10.84, -5.366], [2.168, 2.168, -5.366], [2.168, 6.504, -5.366], [6.504, 13.008, -3.833], [6.504, 4.336, -3.833], [6.504, 8.672, -3.833], [2.168, 13.008, -3.833], [2.168, 4.336, -3.833], [2.168, 8.672, -3.833], [0.0, 8.672, -2.3], [0.0, 0.0, -2.3], [0.0, 4.336, -2.3], [4.336, 8.672, -2.3], [4.336, 0.0, -2.3], [4.336, 4.336, -2.3], [0.0, 10.84, -0.766], [0.0, 2.168, -0.766], [0.0, 6.504, -0.766], [4.336, 10.84, -0.766], [4.336, 2.168, -0.766], [4.336, 6.504, -0.766], [2.168, 6.504, 0.766], [2.168, 10.84, 0.766], [2.168, 2.168, 0.766], [6.504, 6.504, 0.766], [6.504, 10.84, 0.766], [6.504, 2.168, 0.766], [2.168, 8.672, 2.3], [2.168, 13.008, 2.3], [2.168, 4.336, 2.3], [6.504, 8.672, 2.3], [6.504, 13.008, 2.3], [6.504, 4.336, 2.3], [4.336, 4.336, 3.833], [4.336, 8.672, 3.833], [4.336, 0.0, 3.833], [0.0, 4.336, 3.833], [0.0, 8.672, 3.833], [0.0, 0.0, 3.833], [4.336, 6.504, 5.366], [4.336, 10.84, 5.366], [4.336, 2.168, 5.366], [0.0, 6.504, 5.366], [0.0, 10.84, 5.366], [0.0, 2.168, 5.366], [6.504, 2.182, 6.876], [6.503, 6.508, 6.88], [6.505, 10.826, 6.887], [2.169, 2.171, 6.911], [2.169, 6.439, 6.928], [2.164, 10.898, 6.929], [2.149, 8.666, 8.374], [6.506, 0.009, 8.379], [6.53, 4.344, 8.407], [6.458, 8.658, 8.42], [2.202, 4.263, 8.546], [2.168, 0.072, 8.537], [8.66, 8.583, 9.88], [8.635, 4.122, 10.022], [4.275, 8.703, 9.938], [8.596, 0.155, 10.015], [4.414, 0.12, 10.007], [4.445, 4.24, 10.05], [8.549, 10.837, 11.345], [0.084, 6.377, 11.487], [4.314, 10.903, 11.426], [4.264, 6.51, 11.47], [5.047, 2.131, 11.714], [8.113, 2.144, 11.807], [1.467, 8.571, 12.529], [6.49, 10.484, 13.018], [2.052, 11.102, 12.947], [6.63, 6.928, 13.038], [2.146, 6.412, 13.06], [3.079, 4.052, 13.282], [6.395, 0.328, 14.126], [4.463, 2.146, 14.223], [2.03, 0.722, 14.268], [8.395, 2.234, 14.322], [4.232, 6.947, 14.443], [0.048, 7.268, 14.236], [6.279, 8.659, 14.584], [2.262, 8.784, 14.642], [0.444, 4.782, 14.618], [4.214, 10.528, 14.741], [6.334, 3.827, 14.744], [8.592, 9.77, 14.914], [2.153, 3.004, 15.388], [1.858, 11.332, 15.301], [6.514, 6.144, 15.41], [6.558, 11.128, 15.429], [4.206, 4.512, 15.679], [2.133, 6.634, 15.88], [4.268, 12.914, 15.797], [8.465, 13.062, 15.805], [6.514, 1.934, 16.081], [4.21, 8.612, 16.324], [0.122, 2.583, 16.978], [4.123, 2.227, 16.918], [6.599, 8.924, 17.157], [1.898, 9.172, 17.222], [8.552, 6.524, 17.078], [6.343, 4.312, 17.198], [2.056, 4.566, 17.236], [8.557, 11.002, 17.269], [4.409, 10.885, 17.375], [1.968, 12.856, 17.296], [4.313, 6.338, 17.475], [6.364, 12.711, 17.436], [8.469, 4.517, 18.672], [4.115, 4.075, 18.596], [2.501, 10.949, 18.956], [6.538, 10.666, 18.955], [2.146, 2.229, 18.684], [6.511, 2.121, 18.581], [4.315, 8.84, 18.742], [8.596, 8.713, 18.912], [8.535, 0.373, 18.523], [4.087, 0.062, 18.538], [1.973, 6.885, 18.638], [6.579, 6.615, 18.683], [1.994, 4.599, 19.919], [6.287, 4.367, 19.885], [4.542, 11.314, 20.351], [8.77, 11.201, 19.973], [4.228, 6.552, 20.067], [8.606, 6.59, 20.132], [6.587, 0.061, 20.135], [2.02, 0.155, 20.104], [8.64, 2.17, 20.231], [4.385, 1.942, 20.177], [2.356, 8.747, 20.426], [6.349, 8.503, 20.4], [2.06, 6.507, 21.55], [6.413, 6.234, 21.481], [3.7, 0.149, 21.924], [8.634, 0.074, 21.79], [4.14, 4.426, 21.395], [8.438, 4.404, 21.573], [6.754, 10.756, 21.66], [2.134, 11.141, 21.57], [2.201, 2.302, 21.415], [6.507, 2.252, 21.554], [4.487, 9.44, 22.117], [8.707, 9.001, 21.614]]}, "structure_relaxed_in_r2scan": {"lattice_angstrom": [[8.672, 0.0, 0.0], [0.0, 13.008, 0.0], [1.998, 2.086, 38.724]], "species": ["In", "In", "In", "Ni", "Ni", "Ni", "Ni", "In", "In", "In", "In", "In", "Ni", "Ni", "Ni", "Ni", "Ni", "Ni", "Ni", "Ni", "Ni", "Ga", "Ni", "Ga", "In", "Ni", "In", "In", "Ni", "Ni", "In", "In", "In", "Ni", "Ga", "In", "Ni", "Ga", "Ga", "Sb", "Sb", "Sb", "Sb", "Sb", "Sb", "Ga", "Ga", "Ga", "Ga", "Ga", "Ga", "Sb", "Sb", "Sb", "Sb", "Sb", "Sb", "Ga", "Ga", "Ga", "Ga", "Ga", "Ga", "Sb", "Sb", "Sb", "Sb", "Sb", "Sb", "Ga", "Ga", "Ga", "Ga", "Ga", "Ga", "Sb", "Sb", "Sb", "Sb", "Sb", "Sb", "Ga", "Ga", "Ga", "Ga", "Ga", "Ga", "Sb", "Sb", "Sb", "Sb", "Sb", "Sb", "Ga", "Ga", "Ga", "Ga", "Ga", "Ga", "Sb", "Sb", "Sb", "Sb", "Sb", "Sb", "Ga", "Ga", "Ga", "Ga", "Ga", "Ga", "Sb", "Sb", "Sb", "Sb", "Sb", "Sb", "Ga", "Ga", "Ga", "Ga", "Ga", "Ga", "Sb", "Sb", "Sb", "Sb", "Sb", "Sb", "Ga", "Ga", "Ga", "Ga", "Ni", "In", "In", "Ni", "In", "Ni", "In", "Ni", "Ni", "Ni", "In", "In", "Ga", "In", "Ni", "Ni", "Ni", "Ni", "Ni", "Ni", "Ni", "Ni", "Ni", "Ni", "In", "In", "In", "In", "In", "Ni", "Ni", "Ni", "Ni", "In", "In", "In", "Ni", "Ni", "Ni", "Ni", "Ni", "Ni", "Ni", "Ni", "Ni", "Ni", "Ni", "Ni", "In", "In", "In", "In", "Ni", "Ni", "Ni", "Ni", "In", "In", "In", "In", "Ni", "Ni", "Ni", "Ni", "Ni", "Ni", "Ni", "Ni", "Ni", "Ni", "Ni", "Ni"], "cartesian_positions_angstrom": [[6.543, 4.592, -15.931], [2.324, 4.798, -16.006], [4.225, 10.924, -15.906], [2.247, 0.242, -15.847], [6.46, 0.18, -15.706], [8.804, 6.774, -15.683], [4.593, 6.47, -15.711], [8.555, 11.624, -15.322], [4.132, 2.108, -15.659], [0.1, 2.159, -15.679], [6.802, 8.788, -15.344], [1.62, 9.012, -15.071], [4.131, 8.595, -14.671], [8.739, 4.659, -14.537], [6.43, 2.389, -14.503], [4.495, 4.372, -14.251], [6.682, 6.415, -14.205], [2.247, 11.381, -14.161], [6.346, 11.11, -14.105], [4.38, -0.092, -14.25], [2.111, 6.485, -14.038], [1.71, 0.673, -13.621], [8.518, 9.864, -13.386], [8.586, 7.368, -13.199], [7.009, 0.397, -13.056], [0.077, 2.351, -13.148], [2.128, 3.99, -13.138], [4.455, 6.763, -12.935], [6.344, 8.734, -12.733], [2.252, 8.619, -12.582], [4.258, 10.428, -12.744], [6.903, 4.167, -12.734], [4.452, 2.116, -12.622], [3.244, 12.84, -12.098], [7.072, 10.766, -11.688], [1.346, 10.967, -11.675], [6.717, 6.549, -11.685], [1.863, 6.511, -11.564], [1.24, 2.034, -11.197], [6.514, 8.412, -10.128], [6.535, 12.918, -10.129], [2.192, 8.687, -9.968], [2.109, 4.368, -9.944], [6.521, 4.706, -9.977], [2.202, 13.008, -9.796], [4.407, 8.647, -8.498], [8.64, 8.654, -8.505], [4.354, 4.397, -8.48], [8.561, 12.967, -8.424], [4.479, 12.978, -8.416], [8.609, 4.381, -8.399], [4.36, 2.194, -6.939], [4.328, 6.525, -6.893], [4.355, 10.799, -6.909], [-0.012, 2.165, -6.915], [0.003, 6.539, -6.878], [-0.013, 10.799, -6.904], [6.504, 10.84, -5.366], [6.504, 2.168, -5.366], [6.504, 6.504, -5.366], [2.168, 10.84, -5.366], [2.168, 2.168, -5.366], [2.168, 6.504, -5.366], [6.504, 13.008, -3.833], [6.504, 4.336, -3.833], [6.504, 8.672, -3.833], [2.168, 13.008, -3.833], [2.168, 4.336, -3.833], [2.168, 8.672, -3.833], [0.0, 8.672, -2.3], [0.0, 0.0, -2.3], [0.0, 4.336, -2.3], [4.336, 8.672, -2.3], [4.336, 0.0, -2.3], [4.336, 4.336, -2.3], [0.0, 10.84, -0.766], [0.0, 2.168, -0.766], [0.0, 6.504, -0.766], [4.336, 10.84, -0.766], [4.336, 2.168, -0.766], [4.336, 6.504, -0.766], [2.168, 6.504, 0.766], [2.168, 10.84, 0.766], [2.168, 2.168, 0.766], [6.504, 6.504, 0.766], [6.504, 10.84, 0.766], [6.504, 2.168, 0.766], [2.168, 8.672, 2.3], [2.168, 13.008, 2.3], [2.168, 4.336, 2.3], [6.504, 8.672, 2.3], [6.504, 13.008, 2.3], [6.504, 4.336, 2.3], [4.336, 4.336, 3.833], [4.336, 8.672, 3.833], [4.336, 0.0, 3.833], [0.0, 4.336, 3.833], [0.0, 8.672, 3.833], [0.0, 0.0, 3.833], [4.336, 6.504, 5.366], [4.336, 10.84, 5.366], [4.336, 2.168, 5.366], [0.0, 6.504, 5.366], [0.0, 10.84, 5.366], [0.0, 2.168, 5.366], [6.506, 2.181, 6.871], [6.503, 6.509, 6.877], [6.505, 10.837, 6.889], [2.169, 2.178, 6.91], [2.17, 6.447, 6.938], [2.164, 10.899, 6.935], [2.138, 8.673, 8.396], [6.504, 0.022, 8.383], [6.549, 4.342, 8.395], [6.45, 8.661, 8.41], [2.214, 4.27, 8.549], [2.164, 0.079, 8.527], [8.634, 8.601, 9.912], [8.645, 4.131, 10.024], [4.278, 8.704, 9.947], [8.597, 0.185, 10.013], [4.405, 0.143, 9.995], [4.474, 4.241, 10.033], [8.538, 10.87, 11.362], [0.05, 6.391, 11.51], [4.31, 10.923, 11.424], [4.303, 6.503, 11.469], [5.055, 2.149, 11.706], [8.096, 2.169, 11.814], [1.558, 8.528, 12.518], [6.475, 10.511, 13.04], [2.048, 11.056, 12.963], [6.625, 6.935, 13.083], [2.176, 6.357, 12.982], [3.108, 4.023, 13.321], [6.439, 0.32, 14.12], [4.502, 2.141, 14.253], [2.022, 0.728, 14.272], [8.386, 2.246, 14.332], [4.191, 6.944, 14.442], [0.067, 7.258, 14.214], [6.232, 8.689, 14.579], [2.28, 8.838, 14.643], [0.514, 4.798, 14.641], [4.211, 10.588, 14.776], [6.358, 3.854, 14.785], [8.579, 9.718, 14.931], [2.167, 2.97, 15.439], [1.815, 11.348, 15.299], [6.47, 6.174, 15.475], [6.572, 11.129, 15.485], [4.205, 4.519, 15.703], [2.146, 6.712, 15.952], [4.297, 12.966, 15.8], [8.478, 13.049, 15.835], [6.484, 1.926, 16.087], [4.225, 8.644, 16.308], [0.09, 2.566, 16.978], [4.136, 2.258, 16.976], [6.619, 8.868, 17.156], [1.917, 9.161, 17.231], [8.562, 6.5, 17.098], [6.338, 4.292, 17.232], [2.031, 4.586, 17.224], [8.58, 10.991, 17.262], [4.392, 10.91, 17.398], [2.023, 12.886, 17.283], [4.349, 6.389, 17.459], [6.349, 12.733, 17.446], [8.439, 4.482, 18.689], [4.085, 4.176, 18.609], [2.461, 10.978, 18.942], [6.532, 10.662, 18.913], [2.119, 2.232, 18.664], [6.489, 2.094, 18.613], [4.337, 8.85, 18.739], [8.617, 8.704, 18.892], [8.552, 0.303, 18.501], [4.108, 0.086, 18.621], [2.004, 6.856, 18.646], [6.597, 6.558, 18.7], [1.954, 4.581, 19.925], [6.272, 4.332, 19.913], [4.528, 11.234, 20.334], [8.752, 11.161, 19.979], [4.251, 6.575, 20.06], [8.626, 6.59, 20.13], [6.551, 0.02, 20.135], [2.002, 0.148, 20.103], [8.617, 2.132, 20.194], [4.332, 2.037, 20.177], [2.351, 8.752, 20.395], [6.382, 8.496, 20.367], [2.085, 6.521, 21.537], [6.431, 6.237, 21.476], [3.754, 0.147, 21.833], [8.618, 0.043, 21.773], [4.108, 4.475, 21.39], [8.428, 4.365, 21.555], [6.742, 10.73, 21.644], [2.12, 11.113, 21.564], [2.138, 2.291, 21.414], [6.496, 2.162, 21.534], [4.488, 9.365, 22.087], [8.717, 8.949, 21.612]]}}], "notes_on_the_results": {"notes": ["in 1 of its 2 cells the two crystals have mixed, so the interface isn't abrupt: the barrier there is that of the mixed layer found, and not of the contact's own crystal and face, and the interface energy includes the heat of that reaction, as far as this thin cell and short search let it go", "the search could add or remove atoms at the chemical potentials given, as if from a reservoir, and the interface energy includes what that gained; had the two crystals been their only source, with pure elements left over, the same cells would give 0.41 J/m², or less if those elements reacted in turn", "the calculated gap is 0.2 to 0.4 eV narrower than the measured one"]}, "run_times": ["structure search with the learned potential PET-MAD, 2 runs (135 to 205 atoms): 622 to 1,056 s each on 16 vCPUs (AMD EPYC).", "r²SCAN relaxation in our DFT code (135 atoms): 165 s on 16 vCPUs (AMD EPYC).", "r²SCAN single point in our DFT code (135 atoms): 602 s on 60 vCPUs (Intel Xeon).", "r²SCAN relaxation in our DFT code (205 atoms): 403 s on 60 vCPUs (Intel Xeon).", "r²SCAN single point in our DFT code (205 atoms): 185 s on 60 vCPUs (AMD EPYC)."]}